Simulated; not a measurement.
{"step": "CF3CHO* → CF3CO* + H*", "face": "Ru(0001)", "about": "Part of a network of reactions for the thermal atomic layer deposition of Ru on itself. The slab was cut from the crystal at rev-vdW-DF2's lattice (a = 2.711, c = 4.276 Å), and is 6.4 Å thick, with its lowest 50% of atoms held. In rev-vdW-DF2's tests of this slab with Cl, CO and an adatom, a finer k-mesh than the energies' moved an energy of adsorption by up to 0.01 eV (0.5%), a wider cell (where the site was the same) by 0.01 eV (0.6%), and more held layers by 0.07 eV (3.3%), where the percentages are of those energies' mean size.", "method": "Plane-wave PAW DFT in our DFT code. rev-vdW-DF2 made the structures and vibrations, from starts that learned potentials proposed, and r²SCAN+rVV10, optB88-vdW and RPBE are single points on those structures. optB88-vdW is close kin to rev-vdW-DF2, so their agreement shows little, and RPBE has no dispersion, so it binds large fragments too weakly. A star marks what is adsorbed. Each fragment is alone in its cell on a clean face, where a film that grows is crowded and rough. Energies are electronic, with no zero-point energy unless they say so. The slab is Ru64, with its lowest 32 atoms held, in a cell of 1.02 nm² by 22.5 Å, with a dipole correction. Its k-mesh is 2×2 shifted for structures and 3×3 shifted for energies, which are extrapolated from a Gaussian smearing of 0.2 eV. Each energy had a search for lower electronic states. rev-vdW-DF2's also tested for a magnet, and the other methods have spin only where it found one. Wavenumbers are with the slab held still, so by the reduced mass the stretch of a bond to one of its atoms is too low, by up to about half where that atom is much the lighter. Reactants and products are each at their lowest found, and apart, from runs that aren't among those timed here. Free molecules and solids were relaxed in rev-vdW-DF2 too, in cells and meshes of their own, and each method has one cutoff for them and the slab. Atoms count as bonded within 1.22 times the sum of their covalent radii plus 0.1 Å, and hollows of different stacking aren't told apart.", "search": "The learned potential PET-MAD began 18 scans and 40 guesses with the bonds half made, and refined the lowest, which it also tried at 24 other places. Another learned potential climbed from 32 copies of the lowest tops. DFT tried 3 of the lowest paths, and a lower one may exist. Moves between sites and conformers are taken to be faster than the step. One calculator jumped between all these structures, which is the likely cause of any warning on its trajectory's energy.", "known_errors": ["Against 15 barriers of small molecules on Ru, Rh, Ir and NiAl, derived from measurements (three are those of functionals that match molecular beams, one of them RPBE), the mean absolute error was 0.41 eV (46% of the mean size) in rev-vdW-DF2, 0.50 (55%) in r²SCAN+rVV10, 0.35 (39%) in optB88-vdW and 0.16 (18%) in RPBE. On average rev-vdW-DF2 put the 7 from the gas 0.56 eV (77%) too low, the 5 splittings on the surface 0.29 eV (31%) too low and the 3 recombinations 0.28 eV (22%) too high. In rev-vdW-DF2, 29 differences between them of over 0.2 eV (0.87 on average) were 58% off, and 86% had the right sign. So rev-vdW-DF2 missed our pass mark (0.2 eV and 25%, with differences under 50% off and 85% right in sign). RPBE met it. Trends between faces are barely tested. No measured case had a halogen, a precursor or a large ligand, or was on Mo or a silicide.", "A random 162 steps were searched again on PET-MAD alone, about three times as hard and from another seed. In rev-vdW-DF2 its top was over 0.1 eV lower (about 14% of a typical barrier) in 24, and that much higher in 11. Only 10 of the lower ones were converged saddles that lead to the products, and those were at most 0.5 eV lower.", "As a test of the program alone, VASP made r²SCAN+rVV10 single points on the same structures for 1099 steps of smaller fragments without spin. Its barriers differed from our DFT code's by a mean 0.004 eV (0.6% of their mean size), and by at most 0.03."], "outcome": "The top is a saddle that was converged on DFT's forces, with a negative curvature along its mode. DFT relaxations from its two sides gave the structures before and after it. Those could stop at 0.05 eV/Å, so either may be a shelf and no true minimum.", "top_above_the_reactants_eV": {"rev-vdW-DF2": 0.24, "r²SCAN+rVV10": 0.25, "optB88-vdW": 0.32, "RPBE": 0.21, "range": "0.11 eV, 43% of their mean size (0.08 eV without RPBE)"}, "top_above_the_free_molecule_eV": {"rev-vdW-DF2": -1.35, "r²SCAN+rVV10": -1.69, "optB88-vdW": -1.3, "RPBE": -0.23, "range": "1.46 eV, 128% of their mean size (0.39 eV without RPBE)", "signs": "agree"}, "reaction_energy_eV": {"rev-vdW-DF2": -0.34, "r²SCAN+rVV10": -0.34, "optB88-vdW": -0.26, "RPBE": -0.34, "range": "0.08 eV, 25% of their mean size (0.08 eV without RPBE)", "signs": "agree"}, "rates": {"about": "By transition-state theory, at kT/h over the highest in free energy of the top and the two sides, with no tunnelling, diffusion or count of equivalent paths. Where two fragments meet, a constant is per site, and is to be multiplied by both coverages. The adsorbate's atoms vibrate harmonically on a rigid slab, with imaginary modes and those under 50 cm⁻¹ raised to that, which understates the entropy of what is loosely bound.", "°C": [200, 300, 400], "forward": {"rev-vdW-DF2_zero_point_change_to_the_top_eV": -0.15, "rev-vdW-DF2_prefactor_over_the_top_at_300_°C_per_s": "1.5e+13", "log10_rate_constant_per_s": {"rev-vdW-DF2": [12.1, 12.4, 12.6], "r²SCAN+rVV10": [12.0, 12.3, 12.5], "optB88-vdW": [11.3, 11.7, 12.0], "RPBE": [12.5, 12.7, 12.8], "range": [1.2, 1.0, 0.8], "range_without_RPBE": [0.8, 0.7, 0.6]}}, "backward": {"rev-vdW-DF2_zero_point_change_to_the_top_eV": 0.0, "rev-vdW-DF2_prefactor_over_the_top_at_300_°C_per_s": "7.2e+12", "log10_rate_constant_per_s": {"rev-vdW-DF2": [6.6, 7.7, 8.5], "r²SCAN+rVV10": [6.4, 7.6, 8.4], "optB88-vdW": [6.6, 7.7, 8.5], "RPBE": [6.9, 8.0, 8.7], "range": [0.5, 0.4, 0.3], "range_without_RPBE": [0.2, 0.1, 0.1]}}, "from_the_gas": {"about": "Of an ideal gas that is trapped at every collision, and then either leaves or takes this step, on 15 sites a nm².", "collisions_per_site_and_s_at_10_Pa": [8200.0, 7400.0, 6800.0], "log10_chance_per_collision": {"rev-vdW-DF2": [0.0, 0.0, 0.0], "r²SCAN+rVV10": [0.0, 0.0, 0.0], "optB88-vdW": [0.0, 0.0, 0.0], "RPBE": [-1.7, -2.2, -2.5], "range": [1.7, 2.2, 2.5], "range_without_RPBE": [0.0, 0.0, 0.0]}}}, "in_rev-vdW-DF2": {"apart": {"CF3CHO*": "O to 2 Ru; C to 1 Ru", "H*": "H to 3 Ru", "CF3CO*": "O to 1 Ru; C to 2 Ru"}, "along_the_path": {"before": {"eV_against_the_top_on_the_structures_mesh": -0.06, "parting_C2–H3_Å": 1.22, "bonded": "O to 1 Ru; C to 2 Ru; H to 1 Ru"}, "top": {"eV_against_the_top_on_the_structures_mesh": 0.0, "parting_C2–H3_Å": 1.5, "bonded": "O to 1 Ru; C to 2 Ru; H to 1 Ru"}, "after": {"eV_against_the_top_on_the_structures_mesh": -0.63, "parting_C2–H3_Å": 2.93, "bonded": "O to 1 Ru; C to 2 Ru; H to 3 Ru"}}, "at_the_top": {"bonds_to_the_slab_Å": {"O1–Ru(s)": [2.06], "C2–Ru(s)": [2.18, 2.18], "H3–Ru(s)": [1.69]}, "own_bonds_Å": {"O1–C2": 1.33, "C2–C4": 1.54, "C4–F5": 1.35, "C4–F6": 1.37, "C4–F7": 1.35}, "bader_charge_e": -0.74, "bader_charges_e": {"O1": -0.98, "C2": 0.43, "H3": -0.05, "C4": 1.75, "F5": -0.62, "F6": -0.64, "F7": -0.63}, "work_function_eV": {"clean": 5.3, "with_it": 5.57}, "d_band_centre_of_the_bonded_atoms_when_clean_eV": -1.46, "largest_move_of_a_slab_atom_Å": 0.07, "wavenumbers_cm-1": "592i 54 60 63 139 166 184 257 379 446 469 539 572 683 697 859 1053 1096 1135 1170 1804", "structure_Å": "O1 0.00 0.00 1.95; C2 -0.23 -1.29 1.73; H3 -1.71 -1.53 1.74; C4 0.01 -2.15 2.98; F5 -0.79 -1.77 4.01; F6 -0.25 -3.47 2.74; F7 1.29 -2.05 3.40; Ru(s) -0.22 0.75 0.04; Ru(s) 1.11 -1.67 0.05; Ru(s) -1.59 -1.64 0.06"}}, "notes": ["No barrier was sought between the gas and its adsorbed state."], "run_times": ["a search for a fragment's poses with the learned potential PET-MAD (71 atoms): 457 s on 16 vCPUs (AMD EPYC).", "a search for a step's saddles with the learned potential PET-MAD (71 atoms): 721 s on 16 vCPUs (AMD EPYC).", "rev-vdW-DF2 search for a saddle and its ends in our DFT code, with the learned potential PET-MAD choosing the steps, 2 runs (71 atoms): 366 to 395 s each on 16 vCPUs (AMD EPYC).", "rev-vdW-DF2 relaxation of a slab in our DFT code (64 atoms): 29 s on 16 vCPUs (AMD EPYC).", "rev-vdW-DF2 single point on a slab in our DFT code, with a search for lower electronic states, 3 runs (64 to 71 atoms): 16 to 410 s each on 16 vCPUs (AMD EPYC, Intel Xeon).", "r²SCAN+rVV10 single point on a slab in our DFT code, with a search for lower electronic states, 2 runs (64 to 71 atoms): 130 to 164 s each on 16 vCPUs (AMD EPYC).", "optB88-vdW single point on a slab in our DFT code, with a search for lower electronic states, 2 runs (64 to 71 atoms): 32 to 79 s each on 16 vCPUs (AMD EPYC, Intel Xeon).", "RPBE single point on a slab in our DFT code, with a search for lower electronic states, 2 runs (64 to 71 atoms): 24 to 50 s each on 16 vCPUs (AMD EPYC).", "searches for saddles and their ends with a learned potential, and not DFT (71 atoms): 15 s on one shared H100.", "rev-vdW-DF2 force constants of an adsorbate by finite differences in our DFT code, 2 runs (71 atoms): 478 to 660 s each on 16 vCPUs (Intel Xeon)."]}